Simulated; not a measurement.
{"formula": "PdAu8In2", "space_group": "C2/m", "property": "relaxed structure and formation energy", "method": {"name": "r²SCAN", "program": "dft", "known_error": "On alloys and other crystals with few anions or none in our tests, it missed measured formation enthalpies by 0.05 eV per atom and volumes by 1.5% on average. Its competing phases and elements may have used any of our builds. Put on one zero, their energies agreed within 0.13 meV per atom in nine of ten, but about one magnetic run in fifty ended in another state."}, "notes": ["A learned potential took the relaxation's first steps, and DFT finished it. No distortion of lower symmetry was looked for, except any that an order of spins or orbitals brings, so the crystal may be unstable against one.", "The values with spin–orbit coupling rest on a further run, with no atom moved. All the others leave it out.", "The hull is built from a list of measured and predicted phases of these elements, in the same method. Most of those were relaxed by a learned potential and then loosely by DFT, which in a few left the potential's cell as it was.", "In our tests the cohesive energies of 22 transition metals missed by 0.4 eV per atom on average, and a compound carries its elements' errors in proportion.", "The states at the Fermi level are averaged over about 0.1 eV.", "A label such as Au1 counts that element's sites, in the structure's order.", "The formation energy is relative to fcc Pd (ferromagnetic in r²SCAN, unlike the real metal; the moments lower that metal by about 10 meV per Pd atom), fcc Au and tetragonal In.", "Our list of phases has no other structure of this formula, so none was compared."], "structure": {"cell": {"a": 15.021, "b": 4.171, "c": 6.64, "beta": 107.86}, "sites": [["Pd", "2a", 0, 0, 0], ["Au", "4i", 0.0911, 0, 0.4491], ["Au", "4i", 0.173, 0, 0.91], ["Au", "4i", 0.3601, 0, 0.8074], ["Au", "4i", 0.4603, 0, 0.2645], ["In", "4i", 0.2799, 0, 0.3426]], "relaxed_in": "r²SCAN", "before_relaxation": {"source": "a calculated one from the Alexandria database", "space_group": "C2/m", "cell": {"a": 15.064, "b": 4.254, "c": 6.683, "beta": 107.79}, "sites": [["Pd", "2a", 0, 0, 0], ["Au", "4i", 0.0909, 0, 0.4482], ["Au", "4i", 0.1735, 0, 0.9075], ["Au", "4i", 0.3605, 0, 0.8113], ["Au", "4i", 0.4605, 0, 0.266], ["In", "4i", 0.2792, 0, 0.3437]]}}, "values": {"formation_energy_eV_per_atom": -0.113, "energy_above_hull_meV_per_atom": 53, "cohesive_energy_eV_per_atom": 3.41, "band_gap_eV": 0.0, "states_at_fermi_level_per_eV_per_atom": 0.31, "unenhanced_sommerfeld_coefficient_mJ_per_K2_per_mol_of_atoms": 0.72, "density_g_per_cm3": 16.03, "volume_Å3_per_atom": 18.0, "magnetic_order": "none", "formation_energy_with_spin_orbit_eV_per_atom": -0.112, "band_gap_with_spin_orbit_eV": 0.0, "states_at_fermi_level_with_spin_orbit_per_eV_per_atom": 0.31, "dimensions_of_bonding": 3, "is_polar": false, "nearest_neighbours_Å": {"Au–In": 2.83, "Pd–Au": 2.84, "Au–Au": 2.87}, "neighbours": {"Pd": "12 Au at 2.84 to 2.96 Å [cuboctahedron]", "Au1": "8 Au at 2.87 to 3.08 Å, 1 Pd at 2.87 Å and 3 In (2 at 2.89 and 1 at 3.13 Å) [cuboctahedron]", "Au2": "3 In (1 at 2.83 and 2 at 2.90 Å), 1 Pd at 2.84 Å and 8 Au at 2.88 to 3.09 Å [cuboctahedron]", "Au3": "7 Au at 2.88 to 3.09 Å, 3 In (2 at 2.91 and 1 at 2.95 Å) and 2 Pd at 2.96 Å [cuboctahedron]", "Au4": "9 Au at 2.87 to 3.08 Å, 2 Pd at 2.90 Å and 1 In at 2.91 Å [cuboctahedron]", "In": "10 Au at 2.83 to 3.13 Å and 2 In at 3.27 Å [cuboctahedron]"}, "lowest_mixture_of_other_formulas": [{"formula": "Au5In", "space_group": "R32", "share_of_atoms": 0.545, "formation_energy_eV_per_atom": -0.095, "structure_is_from": "Alexandria"}, {"formula": "PdAu3In", "space_group": "Cmcm", "share_of_atoms": 0.455, "formation_energy_eV_per_atom": -0.251, "structure_is_from": "Alexandria"}], "energy_above_that_mixture_meV_per_atom": 53}, "notes_on_the_results": {"notes": ["No lower state came from starting with parallel or opposed spins."]}, "run_times": {"relaxation_and_ground_state": ["The learned potential PET-MAD, first guess at the structure, which DFT may not use (11 atoms): 15 s on 4 vCPUs (AMD EPYC).", "r²SCAN single point, 5 runs (11 atoms): from 17 s (192 k-points, light settings) to 21 s (240 k-points, light settings) on 4 vCPUs (AMD EPYC), summing to 93 s.", "r²SCAN single point, 8 runs: from 8 s (11 atoms, 200 k-points, spin-polarised, light settings) to 41 s (22 atoms, 120 k-points, spin-polarised, light settings) on 16 vCPUs (AMD EPYC), summing to 2.6 min.", "r²SCAN relaxation, 2 runs (11 atoms): 12 s (200 k-points, 6 steps) and 21 s (450 k-points, 5 steps) on 16 vCPUs (AMD EPYC).", "r²SCAN single point with band energies (11 atoms, 240 k-points, bands at 368 k-points): 20 s on 16 vCPUs (AMD EPYC).", "r²SCAN single point with density of states (11 atoms, 135 k-points, 1,080-point k-mesh for the density of states): 11 s on 16 vCPUs (AMD EPYC).", "r²SCAN+SOC single point with density of states (11 atoms, 135 k-points, 1,080-point k-mesh for the density of states): 73 s on 16 vCPUs (AMD EPYC).", "Together these used 85 vCPU-minutes."]}}